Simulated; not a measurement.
{"formula": "K2Pu(BO3)2", "space_group": "R-3m", "property": "relaxed structure and formation energy", "method": {"name": "r²SCAN", "program": "dft", "known_error": "On compounds of Pa to Cm in our tests, with or without rVV10, it missed over 50 measured formation enthalpies by 0.07 to 0.08 eV per atom and 147 volumes by 2.2% on average."}, "notes": ["A learned potential took the relaxation's first steps, and DFT finished it. No distortion of lower symmetry was looked for, except any that an order of spins or orbitals brings, so the crystal may be unstable against one.", "The values with spin–orbit coupling rest on a further run, with no atom moved and the spins started along c. All the others leave it out. With Pa to Cm we haven't tested the coupling's effect on the formation energy against measurement, and it can differ much between functionals and between programs.", "The hull is built from a list of measured and predicted phases of these elements, in the same method. Most of those were relaxed by a learned potential and then loosely by DFT, which in a few left the potential's cell as it was.", "In our tests the cohesive energies of Th to Cm missed by up to 1 eV per atom.", "The density takes Pu's mass number as 244.", "Our list of phases has no other structure of this formula, so none was compared.", "A partly filled 5f shell has several states in r²SCAN, and a calculation can end in one that is up to 0.1 eV per atom above the lowest, with another gap and another ranking of the magnetic orders.", "The moments on plutonium are the spins alone, without the orbital moment, which opposes the spin and is usually as large or larger. The real moments on plutonium, and their order, may be quite different, or they may vanish.", "Plutonium has no stable isotope, so this crystal is radioactive.", "With spin–orbit coupling a gap in r²SCAN is usually too narrow, so it needn't be nearer the real one than the gap without.", "r²SCAN can choose the wrong magnetic order, or give one to a crystal that really has none."], "caution": "Some of these results are doubtful; see the notes after them.", "values": {"formation_energy_eV_per_atom": -2.737, "energy_above_hull_meV_per_atom": 34, "cohesive_energy_eV_per_atom": 5.86, "band_gap_eV": 1.04, "gap_is_direct": true, "least_direct_gap_eV": 1.04, "density_g_per_cm3": 4.74, "volume_Å3_per_atom": 14.0, "magnetic_order": "ferromagnetic", "kind_of_order_is_decided_in_this_method": false, "net_moment_μB_per_formula_unit": 4.0, "formation_energy_with_spin_orbit_eV_per_atom": -2.748, "band_gap_with_spin_orbit_eV": 0.9, "dimensions_of_bonding": 3, "is_polar": false, "nearest_neighbours_Å": {"B–O": 1.38, "Pu–O": 2.23, "K–O": 2.87}, "neighbours": {"K": "9 O (6 at 2.87 and 3 at 2.98 Å)", "Pu": "6 O at 2.23 Å [PuO₆ octahedron]", "B": "3 O at 1.38 Å", "O": "1 B at 1.38 Å, 1 Pu at 2.23 Å and 3 K (2 at 2.87 and 1 at 2.98 Å)"}, "shortest_distances_of_other_pairs_Å": {"K–B": 3.27, "K–K": 3.51, "K–Pu": 3.74}, "lowest_mixture_of_other_formulas": [{"formula": "KBO2", "space_group": "R-3c", "share_of_atoms": 0.727, "formation_energy_eV_per_atom": -2.467, "structure_is_from": "the Materials Project"}, {"formula": "PuO2", "space_group": "Fm-3m", "share_of_atoms": 0.273, "formation_energy_eV_per_atom": -3.581, "structure_is_from": "the Materials Project"}], "energy_above_that_mixture_meV_per_atom": 34}, "structure": {"cell": {"a": 5.464, "c": 17.869}, "sites": [["K", "6c", 0, 0, 0.2094], ["Pu", "3a", 0, 0, 0], ["B", "6c", 0, 0, 0.4082], ["O", "18h", 0.1456, 0.8544, 0.5914]], "relaxed_in": "r²SCAN", "before_relaxation": {"source": "a calculated one from the Alexandria database", "space_group": "R-3m", "cell": {"a": 5.492, "c": 18.295}, "sites": [["K", "6c", 0, 0, 0.2098], ["Pu", "3a", 0, 0, 0], ["B", "6c", 0, 0, 0.4058], ["O", "18h", 0.146, 0.854, 0.5932]]}}, "notes_on_the_results": {"notes": ["Through its 6 O, Pu shares corners with 6 B. Through its 3 O, B shares corners with 3 Pu. That count leaves out K.", "The formation energy is relative to bcc K, distorted δ-Pu (not its usual form, antiferromagnetic in r²SCAN, unlike the real metal), α-rhombohedral B and O₂ molecules.", "The magnetic order is undecided, since an order that lay near or below parallel spins in rougher runs has no final run on this structure.", "A distortion to a lower symmetry strains the crystal by up to 0.5% and shifts atoms by up to 0.03 Å, which is averaged out in the structure that is given.", "The band gap is direct, at the zone-boundary point k = (0, 0, 1.5). Both edges of the gap belong to the majority spin. r²SCAN puts the filled 5f levels of plutonium too high and the empty ones too low, so the real gap may be much wider than r²SCAN's, as it was by 1.5 to 2 eV in our tests of three dioxides. Here k is in the reciprocal axes of the conventional cell."]}, "run_times": {"relaxation_and_ground_state": ["The learned potential PET-OMat, first guess at the structure, which DFT may not use (11 atoms): 8 s on 4 vCPUs (AMD EPYC).", "r²SCAN single point, 6 runs (spin-polarised): from 28 s (11 atoms, 108 k-points) to 66 s (11 atoms, 400 k-points) on 4 vCPUs (Intel Xeon), summing to 4.4 min.", "r²SCAN single point, 6 runs (spin-polarised): from 24 s (22 atoms, 100 k-points, light settings) to 61 s (22 atoms, 120 k-points) on 16 vCPUs (Intel Xeon), summing to 4.1 min.", "r²SCAN relaxation, 2 runs (spin-polarised): 37 s (11 atoms, 162 k-points, 8 steps) and 2.3 min (22 atoms, 36 k-points, 16 steps) on 16 vCPUs (Intel Xeon).", "r²SCAN single point with band energies, 3 runs (11 atoms, 245 k-points, spin-polarised): from 17 s (bands at 33 k-points) to 37 s (bands at 17 k-points) on 16 vCPUs (Intel Xeon), summing to 84 s.", "r²SCAN single point with band energies (11 atoms, 45 k-points, bands at 9 k-points, spin-polarised): 55 s on 4 vCPUs (Intel Xeon).", "r²SCAN+SOC single point with band energies, 2 runs (11 atoms, 45 k-points): 33 s (bands at 9 k-points) and 45 s (with a search for the band edges over many further k-points) on 16 vCPUs.", "Together these used 3.0 vCPU-hours."]}}